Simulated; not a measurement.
{"material": "Pd in Ag", "family": "solutes and stacking faults in silver and gold", "design": {"metal": "Ag", "solute": "Pd"}, "subject": "A solute's effect on the intrinsic stacking fault of an fcc metal", "method": "The DFT code: r²SCAN with PAW at 420 eV and Gaussian smearing of 0.2 eV, extrapolated to none. Periodic stacks of six close-packed layers of four atoms, with and without an intrinsic fault, have their atoms relaxed in a fixed cell, on a mesh of 15×15×5 k-points, or 17×17×6 in Cu. A solute's volume comes from the stress in a cube of 108 atoms, which the learned potential PET-OMat relaxes first. It has 6×6×6 k-points, or 3×3×3 where a solute off centre leaves too little symmetry, which moved three solutes' volumes by 0.3 to 0.8 Å³. Solutes from Ti to Co, Nb to Ru and Ta to Os are given a starting spin. If PET-OMat finds that a rattle lowers any stack with the solute, all four start from its rattled minima. Those stacks, and the ones with spin in Ag or Au, have 11×11×4 k-points, or 13×13×5 in Cu.", "check_against_measurements": {"summary": "Six pure metals' faults were compared with the medians of electron microscopy's values (among them Cockayne 1971, Stobbs 1971, Jenkins 1972, Carter 1977, Mills 1989 and Balk 2001), and the ratio between two of them was about 30% off. Five solutes' slopes were 1.6 mJ/m² off for each at.%, against 2.7 for predicting no change: Sn in Ag (Ruff 1967), and in Cu, where ours were all steeper, Al (Carter 1977 and others), Mn (Phil. Mag. A 56, 161, 1987), Zn (Howie 1961) and Ge (J. Phys. Soc. Japan 18 Suppl. II, 118, 1963), the last two being single alloys of 8 to 10 at.% that we set against other studies' pure Cu. A sixth, Mg in Al (Kritzinger 1967), whose measured change is within its own error, was missed by 36. Those slopes took the pure metal as the zero. After tests in thicker stacks the third layer replaced it, and the same five are then 0.95 mJ/m² off, which is no fresh test. Differences between solutes were tested only within Cu, while nothing checks a solute in Au or the added volume.", "properties": {"slope of the stacking-fault energy": {"bar": "missed, with an error of 1.6 mJ/m² on five solutes in Cu and Ag, which is just at the bar and beats the 2.7 of predicting no change, though counting an imprecise measurement in Al would make both about 15, and the slope's zero has since been changed", "least_change_taken_as_resolved": "2.4 mJ/m² per at.%"}}}, "limits": "All is at 0 K. The solute takes the place of a metal atom and lies at random, so it doesn't gather at the fault, and whether it would dissolve or precipitate isn't tested. Each solute has six images of itself two bond lengths away in its layer, with their spins parallel. The third layer is the slope's zero, which leaves out whatever the solute does from afar, as by swelling the lattice. For six solutes in Cu, five of them picked since their third layer lay far from the pure metal's value, stacks of twelve layers gave slopes within 1.0 mJ/m² of these with their own farthest layer as the zero, and within 2.6 with the pure metal as the zero. All four slopes that were checked in Cu were 0.4 to 1.2 mJ/m² too negative, so the sign of a slope smaller than that is unsure. A solute with spin starts from one state in each cell, and no lower one is sought. In the DFT code, another start lowered the unrelaxed stack with the solute beside the fault by 0.04 to 0.06 eV for Ti in Ag, by 0.02 for V in Au, and by under 0.01 for six other pairs. There 0.01 eV is 0.4 mJ/m² in the slope, so the sign of Ti's in Ag is unsure.", "values": [{"property": "volume that one dissolved atom adds", "value": -3.044, "unit": "Å³"}, {"property": "stacking-fault energy of the pure metal", "value": 18.212, "unit": "mJ/m²"}, {"property": "slope of the stacking-fault energy", "value": 1.081, "unit": "mJ/m² per at.%"}], "report": "Ag is fcc here, with a = 4.105 Å and a bulk modulus of 102 GPa.\nIn the grain, Pd (in place of one Ag, 12 neighbours at 2.88 Å and the next at 4.11) changes the volume by -3.04 Å³, or -18% of one Ag atom's. The learned potential PET-OMat relaxed that cell, and r²SCAN's forces on it were too small to ask for a further step.\nAt 0 K, the intrinsic stacking fault of pure Ag costs 18.2 mJ/m². With Pd as a quarter of the first, second or third layer from the fault, it costs 27.7, 20.2 or 17.2. In so thin a stack the solute's images can shift all three alike, so the third is taken as the zero. A random solution has the first two's differences from it on both sides of the fault, so each at.% changes the fault's energy by +1.08 mJ/m².", "cells": [{"cell": "clean grain", "dft_version": "0.2.0", "k_mesh": [6, 6, 6], "energy_eV": -821225.5032094361, "stress_GPa": [[0.0319, -0.0, 0.0], [-0.0, 0.0319, -0.0], [0.0, -0.0, 0.0319]], "total_site_moment_bohr_magnetons": 0.0, "start_made_by": "the ideal lattice", "start_angstrom": {"symbols": ["Ag", "Ag", "Ag", "Ag", "Ag", "Ag", "Ag", "Ag", "Ag", "Ag", "Ag", "Ag", "Ag", "Ag", "Ag", "Ag", "Ag", "Ag", "Ag", "Ag", "Ag", "Ag", "Ag", "Ag", "Ag", "Ag", "Ag", "Ag", "Ag", "Ag", "Ag", "Ag", "Ag", "Ag", "Ag", "Ag", "Ag", "Ag", "Ag", "Ag", "Ag", "Ag", "Ag", "Ag", "Ag", "Ag", "Ag", "Ag", "Ag", "Ag", "Ag", "Ag", "Ag", "Ag", "Ag", "Ag", "Ag", "Ag", "Ag", "Ag", "Ag", "Ag", "Ag", "Ag", "Ag", "Ag", "Ag", "Ag", "Ag", "Ag", "Ag", "Ag", "Ag", "Ag", "Ag", "Ag", "Ag", "Ag", "Ag", "Ag", "Ag", "Ag", "Ag", "Ag", "Ag", "Ag", "Ag", "Ag", "Ag", "Ag", "Ag", "Ag", "Ag", "Ag", "Ag", "Ag", "Ag", "Ag", "Ag", "Ag", "Ag", "Ag", "Ag", "Ag", "Ag", "Ag", "Ag", "Ag"], "cell": [[12.3144, 0.0, 0.0], [0.0, 12.3144, 0.0], [0.0, 0.0, 12.3144]], "positions": [[0.0, 0.0, 0.0], [0.0, 2.0524, 2.0524], [2.0524, 0.0, 2.0524], [2.0524, 2.0524, 0.0], [0.0, 0.0, 4.1048], [0.0, 2.0524, 6.1572], [2.0524, 0.0, 6.1572], [2.0524, 2.0524, 4.1048], [0.0, 0.0, 8.2096], [0.0, 2.0524, 10.262], [2.0524, 0.0, 10.262], [2.0524, 2.0524, 8.2096], [0.0, 4.1048, 0.0], [0.0, 6.1572, 2.0524], [2.0524, 4.1048, 2.0524], [2.0524, 6.1572, 0.0], [0.0, 4.1048, 4.1048], [0.0, 6.1572, 6.1572], [2.0524, 4.1048, 6.1572], [2.0524, 6.1572, 4.1048], [0.0, 4.1048, 8.2096], [0.0, 6.1572, 10.262], [2.0524, 4.1048, 10.262], [2.0524, 6.1572, 8.2096], [0.0, 8.2096, 0.0], [0.0, 10.262, 2.0524], [2.0524, 8.2096, 2.0524], [2.0524, 10.262, 0.0], [0.0, 8.2096, 4.1048], [0.0, 10.262, 6.1572], [2.0524, 8.2096, 6.1572], [2.0524, 10.262, 4.1048], [0.0, 8.2096, 8.2096], [0.0, 10.262, 10.262], [2.0524, 8.2096, 10.262], [2.0524, 10.262, 8.2096], [4.1048, 0.0, 0.0], [4.1048, 2.0524, 2.0524], [6.1572, 0.0, 2.0524], [6.1572, 2.0524, 0.0], [4.1048, 0.0, 4.1048], [4.1048, 2.0524, 6.1572], [6.1572, 0.0, 6.1572], [6.1572, 2.0524, 4.1048], [4.1048, 0.0, 8.2096], [4.1048, 2.0524, 10.262], [6.1572, 0.0, 10.262], [6.1572, 2.0524, 8.2096], [4.1048, 4.1048, 0.0], [4.1048, 6.1572, 2.0524], [6.1572, 4.1048, 2.0524], [6.1572, 6.1572, 0.0], [4.1048, 4.1048, 4.1048], [4.1048, 6.1572, 6.1572], [6.1572, 4.1048, 6.1572], [6.1572, 6.1572, 4.1048], [4.1048, 4.1048, 8.2096], [4.1048, 6.1572, 10.262], [6.1572, 4.1048, 10.262], [6.1572, 6.1572, 8.2096], [4.1048, 8.2096, 0.0], [4.1048, 10.262, 2.0524], [6.1572, 8.2096, 2.0524], [6.1572, 10.262, 0.0], [4.1048, 8.2096, 4.1048], [4.1048, 10.262, 6.1572], [6.1572, 8.2096, 6.1572], [6.1572, 10.262, 4.1048], [4.1048, 8.2096, 8.2096], [4.1048, 10.262, 10.262], [6.1572, 8.2096, 10.262], [6.1572, 10.262, 8.2096], [8.2096, 0.0, 0.0], [8.2096, 2.0524, 2.0524], [10.262, 0.0, 2.0524], [10.262, 2.0524, 0.0], [8.2096, 0.0, 4.1048], [8.2096, 2.0524, 6.1572], [10.262, 0.0, 6.1572], [10.262, 2.0524, 4.1048], [8.2096, 0.0, 8.2096], [8.2096, 2.0524, 10.262], [10.262, 0.0, 10.262], [10.262, 2.0524, 8.2096], [8.2096, 4.1048, 0.0], [8.2096, 6.1572, 2.0524], [10.262, 4.1048, 2.0524], [10.262, 6.1572, 0.0], [8.2096, 4.1048, 4.1048], [8.2096, 6.1572, 6.1572], [10.262, 4.1048, 6.1572], [10.262, 6.1572, 4.1048], [8.2096, 4.1048, 8.2096], [8.2096, 6.1572, 10.262], [10.262, 4.1048, 10.262], [10.262, 6.1572, 8.2096], [8.2096, 8.2096, 0.0], [8.2096, 10.262, 2.0524], [10.262, 8.2096, 2.0524], [10.262, 10.262, 0.0], [8.2096, 8.2096, 4.1048], [8.2096, 10.262, 6.1572], [10.262, 8.2096, 6.1572], [10.262, 10.262, 4.1048], [8.2096, 8.2096, 8.2096], [8.2096, 10.262, 10.262], [10.262, 8.2096, 10.262], [10.262, 10.262, 8.2096]]}, "relaxed_by_dft_angstrom": {"symbols": ["Ag", "Ag", "Ag", "Ag", "Ag", "Ag", "Ag", "Ag", "Ag", "Ag", "Ag", "Ag", "Ag", "Ag", "Ag", "Ag", "Ag", "Ag", "Ag", "Ag", "Ag", "Ag", "Ag", "Ag", "Ag", "Ag", "Ag", "Ag", "Ag", "Ag", "Ag", "Ag", "Ag", "Ag", "Ag", "Ag", "Ag", "Ag", "Ag", "Ag", "Ag", "Ag", "Ag", "Ag", "Ag", "Ag", "Ag", "Ag", "Ag", "Ag", "Ag", "Ag", "Ag", "Ag", "Ag", "Ag", "Ag", "Ag", "Ag", "Ag", "Ag", "Ag", "Ag", "Ag", "Ag", "Ag", "Ag", "Ag", "Ag", "Ag", "Ag", "Ag", "Ag", "Ag", "Ag", "Ag", "Ag", "Ag", "Ag", "Ag", "Ag", "Ag", "Ag", "Ag", "Ag", "Ag", "Ag", "Ag", "Ag", "Ag", "Ag", "Ag", "Ag", "Ag", "Ag", "Ag", "Ag", "Ag", "Ag", "Ag", "Ag", "Ag", "Ag", "Ag", "Ag", "Ag", "Ag", "Ag"], "cell": [[12.3144, 0.0, 0.0], [0.0, 12.3144, 0.0], [0.0, 0.0, 12.3144]], "positions": [[0.0, 0.0, 0.0], [0.0, 2.0524, 2.0524], [2.0524, 0.0, 2.0524], [2.0524, 2.0524, 0.0], [0.0, 0.0, 4.1048], [0.0, 2.0524, 6.1572], [2.0524, 0.0, 6.1572], [2.0524, 2.0524, 4.1048], [0.0, 0.0, 8.2096], [0.0, 2.0524, 10.262], [2.0524, 0.0, 10.262], [2.0524, 2.0524, 8.2096], [0.0, 4.1048, 0.0], [0.0, 6.1572, 2.0524], [2.0524, 4.1048, 2.0524], [2.0524, 6.1572, 0.0], [0.0, 4.1048, 4.1048], [0.0, 6.1572, 6.1572], [2.0524, 4.1048, 6.1572], [2.0524, 6.1572, 4.1048], [0.0, 4.1048, 8.2096], [0.0, 6.1572, 10.262], [2.0524, 4.1048, 10.262], [2.0524, 6.1572, 8.2096], [0.0, 8.2096, 0.0], [0.0, 10.262, 2.0524], [2.0524, 8.2096, 2.0524], [2.0524, 10.262, 0.0], [0.0, 8.2096, 4.1048], [0.0, 10.262, 6.1572], [2.0524, 8.2096, 6.1572], [2.0524, 10.262, 4.1048], [0.0, 8.2096, 8.2096], [0.0, 10.262, 10.262], [2.0524, 8.2096, 10.262], [2.0524, 10.262, 8.2096], [4.1048, 0.0, 0.0], [4.1048, 2.0524, 2.0524], [6.1572, 0.0, 2.0524], [6.1572, 2.0524, 0.0], [4.1048, 0.0, 4.1048], [4.1048, 2.0524, 6.1572], [6.1572, 0.0, 6.1572], [6.1572, 2.0524, 4.1048], [4.1048, 0.0, 8.2096], [4.1048, 2.0524, 10.262], [6.1572, 0.0, 10.262], [6.1572, 2.0524, 8.2096], [4.1048, 4.1048, 0.0], [4.1048, 6.1572, 2.0524], [6.1572, 4.1048, 2.0524], [6.1572, 6.1572, 0.0], [4.1048, 4.1048, 4.1048], [4.1048, 6.1572, 6.1572], [6.1572, 4.1048, 6.1572], [6.1572, 6.1572, 4.1048], [4.1048, 4.1048, 8.2096], [4.1048, 6.1572, 10.262], [6.1572, 4.1048, 10.262], [6.1572, 6.1572, 8.2096], [4.1048, 8.2096, 0.0], [4.1048, 10.262, 2.0524], [6.1572, 8.2096, 2.0524], [6.1572, 10.262, 0.0], [4.1048, 8.2096, 4.1048], [4.1048, 10.262, 6.1572], [6.1572, 8.2096, 6.1572], [6.1572, 10.262, 4.1048], [4.1048, 8.2096, 8.2096], [4.1048, 10.262, 10.262], [6.1572, 8.2096, 10.262], [6.1572, 10.262, 8.2096], [8.2096, 0.0, 0.0], [8.2096, 2.0524, 2.0524], [10.262, 0.0, 2.0524], [10.262, 2.0524, 0.0], [8.2096, 0.0, 4.1048], [8.2096, 2.0524, 6.1572], [10.262, 0.0, 6.1572], [10.262, 2.0524, 4.1048], [8.2096, 0.0, 8.2096], [8.2096, 2.0524, 10.262], [10.262, 0.0, 10.262], [10.262, 2.0524, 8.2096], [8.2096, 4.1048, 0.0], [8.2096, 6.1572, 2.0524], [10.262, 4.1048, 2.0524], [10.262, 6.1572, 0.0], [8.2096, 4.1048, 4.1048], [8.2096, 6.1572, 6.1572], [10.262, 4.1048, 6.1572], [10.262, 6.1572, 4.1048], [8.2096, 4.1048, 8.2096], [8.2096, 6.1572, 10.262], [10.262, 4.1048, 10.262], [10.262, 6.1572, 8.2096], [8.2096, 8.2096, 0.0], [8.2096, 10.262, 2.0524], [10.262, 8.2096, 2.0524], [10.262, 10.262, 0.0], [8.2096, 8.2096, 4.1048], [8.2096, 10.262, 6.1572], [10.262, 8.2096, 6.1572], [10.262, 10.262, 4.1048], [8.2096, 8.2096, 8.2096], [8.2096, 10.262, 10.262], [10.262, 8.2096, 10.262], [10.262, 10.262, 8.2096]]}}, {"cell": "grain with one Pd", "site": "in place of one Ag, 12 neighbours at 2.88 Å and the next at 4.11", "energy_from_the_grain_eV": 0.0, "k_mesh": [6, 6, 6], "energy_eV": -820607.6221292957, "stress_GPa": [[0.1985, -0.0, -0.0], [-0.0, 0.1985, -0.0], [-0.0, -0.0, 0.1985]], "total_site_moment_bohr_magnetons": 0.0, "start_made_by": "relaxation in the learned potential PET-OMat", "start_angstrom": {"symbols": ["Pd", "Ag", "Ag", "Ag", "Ag", "Ag", "Ag", "Ag", "Ag", "Ag", "Ag", "Ag", "Ag", "Ag", "Ag", "Ag", "Ag", "Ag", "Ag", "Ag", "Ag", "Ag", "Ag", "Ag", "Ag", "Ag", "Ag", "Ag", "Ag", "Ag", "Ag", "Ag", "Ag", "Ag", "Ag", "Ag", "Ag", "Ag", "Ag", "Ag", "Ag", "Ag", "Ag", "Ag", "Ag", "Ag", "Ag", "Ag", "Ag", "Ag", "Ag", "Ag", "Ag", "Ag", "Ag", "Ag", "Ag", "Ag", "Ag", "Ag", "Ag", "Ag", "Ag", "Ag", "Ag", "Ag", "Ag", "Ag", "Ag", "Ag", "Ag", "Ag", "Ag", "Ag", "Ag", "Ag", "Ag", "Ag", "Ag", "Ag", "Ag", "Ag", "Ag", "Ag", "Ag", "Ag", "Ag", "Ag", "Ag", "Ag", "Ag", "Ag", "Ag", "Ag", "Ag", "Ag", "Ag", "Ag", "Ag", "Ag", "Ag", "Ag", "Ag", "Ag", "Ag", "Ag", "Ag", "Ag"], "cell": [[12.3144, 0.0, 0.0], [0.0, 12.3144, 0.0], [0.0, 0.0, 12.3144]], "positions": [[0.001141, 0.002503, 0.005775], [0.001141, 2.040196, 2.043468], [2.038835, 0.002503, 2.043468], [2.038835, 2.040196, 0.005775], [0.001141, 0.002503, 4.113233], [0.001141, 2.055077, 6.162975], [2.053715, 0.002503, 6.162975], [2.050837, 2.052198, 4.107251], [0.001141, 0.002503, 8.212717], [0.001141, 2.040196, 10.282482], [2.038835, 0.002503, 10.282482], [2.050837, 2.052198, 8.2187], [0.001141, 4.109961, 0.005775], [0.001141, 6.159703, 2.058349], [2.050837, 4.103979, 2.05547], [2.053715, 6.159703, 0.005775], [0.001141, 4.100783, 4.104055], [0.001141, 6.159703, 6.162975], [2.051766, 4.106136, 6.162975], [2.051766, 6.159703, 4.109408], [0.001141, 4.100783, 8.221895], [0.001141, 6.159703, 10.267601], [2.050837, 4.103979, 10.27048], [2.051766, 6.159703, 8.216542], [0.001141, 8.209445, 0.005775], [0.001141, 10.27921, 2.043468], [2.050837, 8.215428, 2.05547], [2.038835, 10.27921, 0.005775], [0.001141, 8.218623, 4.104055], [0.001141, 10.264329, 6.162975], [2.051766, 8.21327, 6.162975], [2.050837, 10.267208, 4.107251], [0.001141, 8.218623, 8.221895], [0.001141, 10.27921, 10.282482], [2.050837, 8.215428, 10.27048], [2.050837, 10.267208, 8.2187], [4.108599, 0.002503, 0.005775], [4.102617, 2.052198, 2.05547], [6.158341, 0.002503, 2.058349], [6.158341, 2.055077, 0.005775], [4.099422, 0.002503, 4.104055], [4.104774, 2.053128, 6.162975], [6.158341, 0.002503, 6.162975], [6.158341, 2.053128, 4.109408], [4.099422, 0.002503, 8.221895], [4.102617, 2.052198, 10.27048], [6.158341, 0.002503, 10.267601], [6.158341, 2.053128, 8.216542], [4.099422, 4.100783, 0.005775], [4.104774, 6.159703, 2.0564], [6.158341, 4.106136, 2.0564], [6.158341, 6.159703, 0.005775], [4.104296, 4.105657, 4.108929], [4.104836, 6.159703, 6.162975], [6.158341, 4.106197, 6.162975], [6.158341, 6.159703, 4.109469], [4.104296, 4.105657, 8.217021], [4.104774, 6.159703, 10.26955], [6.158341, 4.106136, 10.26955], [6.158341, 6.159703, 8.216481], [4.099422, 8.218623, 0.005775], [4.102617, 10.267208, 2.05547], [6.158341, 8.21327, 2.0564], [6.158341, 10.264329, 0.005775], [4.104296, 8.213749, 4.108929], [4.104774, 10.266278, 6.162975], [6.158341, 8.213209, 6.162975], [6.158341, 10.266278, 4.109408], [4.104296, 8.213749, 8.217021], [4.102617, 10.267208, 10.27048], [6.158341, 8.21327, 10.26955], [6.158341, 10.266278, 8.216542], [8.208084, 0.002503, 0.005775], [8.214066, 2.052198, 2.05547], [10.277848, 0.002503, 2.043468], [10.277848, 2.040196, 0.005775], [8.217261, 0.002503, 4.104055], [8.211909, 2.053128, 6.162975], [10.262967, 0.002503, 6.162975], [10.265846, 2.052198, 4.107251], [8.217261, 0.002503, 8.221895], [8.214066, 2.052198, 10.27048], [10.277848, 0.002503, 10.282482], [10.265846, 2.052198, 8.2187], [8.217261, 4.100783, 0.005775], [8.211909, 6.159703, 2.0564], [10.265846, 4.103979, 2.05547], [10.262967, 6.159703, 0.005775], [8.212387, 4.105657, 4.108929], [8.211847, 6.159703, 6.162975], [10.264917, 4.106136, 6.162975], [10.264917, 6.159703, 4.109408], [8.212387, 4.105657, 8.217021], [8.211909, 6.159703, 10.26955], [10.265846, 4.103979, 10.27048], [10.264917, 6.159703, 8.216542], [8.217261, 8.218623, 0.005775], [8.214066, 10.267208, 2.05547], [10.265846, 8.215428, 2.05547], [10.277848, 10.27921, 0.005775], [8.212387, 8.213749, 4.108929], [8.211909, 10.266278, 6.162975], [10.264917, 8.21327, 6.162975], [10.265846, 10.267208, 4.107251], [8.212387, 8.213749, 8.217021], [8.214066, 10.267208, 10.27048], [10.265846, 8.215428, 10.27048], [10.265846, 10.267208, 8.2187]]}, "relaxed_by_dft_angstrom": {"symbols": ["Pd", "Ag", "Ag", "Ag", "Ag", "Ag", "Ag", "Ag", "Ag", "Ag", "Ag", "Ag", "Ag", "Ag", "Ag", "Ag", "Ag", "Ag", "Ag", "Ag", "Ag", "Ag", "Ag", "Ag", "Ag", "Ag", "Ag", "Ag", "Ag", "Ag", "Ag", "Ag", "Ag", "Ag", "Ag", "Ag", "Ag", "Ag", "Ag", "Ag", "Ag", "Ag", "Ag", "Ag", "Ag", "Ag", "Ag", "Ag", "Ag", "Ag", "Ag", "Ag", "Ag", "Ag", "Ag", "Ag", "Ag", "Ag", "Ag", "Ag", "Ag", "Ag", "Ag", "Ag", "Ag", "Ag", "Ag", "Ag", "Ag", "Ag", "Ag", "Ag", "Ag", "Ag", "Ag", "Ag", "Ag", "Ag", "Ag", "Ag", "Ag", "Ag", "Ag", "Ag", "Ag", "Ag", "Ag", "Ag", "Ag", "Ag", "Ag", "Ag", "Ag", "Ag", "Ag", "Ag", "Ag", "Ag", "Ag", "Ag", "Ag", "Ag", "Ag", "Ag", "Ag", "Ag", "Ag", "Ag"], "cell": [[12.3144, 0.0, 0.0], [0.0, 12.3144, 0.0], [0.0, 0.0, 12.3144]], "positions": [[0.001141, 0.002503, 0.005775], [0.001141, 2.040196, 2.043468], [2.038834, 0.002503, 2.043468], [2.038834, 2.040196, 0.005775], [0.001141, 0.002503, 4.113233], [0.001141, 2.055077, 6.162975], [2.053715, 0.002503, 6.162975], [2.050836, 2.052198, 4.107251], [0.001141, 0.002503, 8.212717], [0.001141, 2.040196, 10.282482], [2.038834, 0.002503, 10.282482], [2.050836, 2.052198, 8.2187], [0.001141, 4.109961, 0.005775], [0.001141, 6.159703, 2.058349], [2.050836, 4.103979, 2.05547], [2.053715, 6.159703, 0.005775], [0.001141, 4.100783, 4.104055], [0.001141, 6.159703, 6.162975], [2.051766, 4.106136, 6.162975], [2.051766, 6.159703, 4.109408], [0.001141, 4.100783, 8.221895], [0.001141, 6.159703, 10.267601], [2.050836, 4.103979, 10.27048], [2.051766, 6.159703, 8.216542], [0.001141, 8.209445, 0.005775], [0.001141, 10.27921, 2.043468], [2.050836, 8.215428, 2.05547], [2.038834, 10.27921, 0.005775], [0.001141, 8.218623, 4.104055], [0.001141, 10.264329, 6.162975], [2.051766, 8.21327, 6.162975], [2.050836, 10.267208, 4.107251], [0.001141, 8.218623, 8.221895], [0.001141, 10.27921, 10.282482], [2.050836, 8.215428, 10.27048], [2.050836, 10.267208, 8.2187], [4.108599, 0.002503, 0.005775], [4.102617, 2.052198, 2.05547], [6.158341, 0.002503, 2.058349], [6.158341, 2.055077, 0.005775], [4.099421, 0.002503, 4.104055], [4.104774, 2.053128, 6.162975], [6.158341, 0.002503, 6.162975], [6.158341, 2.053128, 4.109408], [4.099421, 0.002503, 8.221895], [4.102617, 2.052198, 10.27048], [6.158341, 0.002503, 10.267601], [6.158341, 2.053128, 8.216542], [4.099421, 4.100783, 0.005775], [4.104774, 6.159703, 2.0564], [6.158341, 4.106136, 2.0564], [6.158341, 6.159703, 0.005775], [4.104295, 4.105657, 4.108929], [4.104835, 6.159703, 6.162975], [6.158341, 4.106197, 6.162975], [6.158341, 6.159703, 4.109469], [4.104295, 4.105657, 8.217021], [4.104774, 6.159703, 10.26955], [6.158341, 4.106136, 10.26955], [6.158341, 6.159703, 8.216481], [4.099421, 8.218623, 0.005775], [4.102617, 10.267208, 2.05547], [6.158341, 8.21327, 2.0564], [6.158341, 10.264329, 0.005775], [4.104295, 8.213749, 4.108929], [4.104774, 10.266278, 6.162975], [6.158341, 8.213209, 6.162975], [6.158341, 10.266278, 4.109408], [4.104295, 8.213749, 8.217021], [4.102617, 10.267208, 10.27048], [6.158341, 8.21327, 10.26955], [6.158341, 10.266278, 8.216542], [8.208083, 0.002503, 0.005775], [8.214066, 2.052198, 2.05547], [10.277848, 0.002503, 2.043468], [10.277848, 2.040196, 0.005775], [8.217261, 0.002503, 4.104055], [8.211908, 2.053128, 6.162975], [10.262967, 0.002503, 6.162975], [10.265846, 2.052198, 4.107251], [8.217261, 0.002503, 8.221895], [8.214066, 2.052198, 10.27048], [10.277848, 0.002503, 10.282482], [10.265846, 2.052198, 8.2187], [8.217261, 4.100783, 0.005775], [8.211908, 6.159703, 2.0564], [10.265846, 4.103979, 2.05547], [10.262967, 6.159703, 0.005775], [8.212387, 4.105657, 4.108929], [8.211847, 6.159703, 6.162975], [10.264916, 4.106136, 6.162975], [10.264916, 6.159703, 4.109408], [8.212387, 4.105657, 8.217021], [8.211908, 6.159703, 10.26955], [10.265846, 4.103979, 10.27048], [10.264916, 6.159703, 8.216542], [8.217261, 8.218623, 0.005775], [8.214066, 10.267208, 2.05547], [10.265846, 8.215428, 2.05547], [10.277848, 10.27921, 0.005775], [8.212387, 8.213749, 4.108929], [8.211908, 10.266278, 6.162975], [10.264916, 8.21327, 6.162975], [10.265846, 10.267208, 4.107251], [8.212387, 8.213749, 8.217021], [8.214066, 10.267208, 10.27048], [10.265846, 8.215428, 10.27048], [10.265846, 10.267208, 8.2187]]}}, {"cell": "close-packed stack, pure, with no fault", "dft_version": "0.2.0", "k_mesh": [15, 15, 5], "energy_eV": -182494.56517566176, "stress_GPa": [[0.1023, 0.0, 0.0], [0.0, 0.1023, 0.0], [0.0, 0.0, -0.0302]], "total_site_moment_bohr_magnetons": 0.0, "start_made_by": "the ideal lattice", "start_angstrom": {"symbols": ["Ag", "Ag", "Ag", "Ag", "Ag", "Ag", "Ag", "Ag", "Ag", "Ag", "Ag", "Ag", "Ag", "Ag", "Ag", "Ag", "Ag", "Ag", "Ag", "Ag", "Ag", "Ag", "Ag", "Ag"], "cell": [[5.805347, -0.0, 0.0], [2.902673, 5.027578, 0.0], [0.0, 0.0, 14.220137]], "positions": [[0.0, 0.0, 0.0], [1.451337, 2.513789, 0.0], [2.902673, -0.0, 0.0], [4.35401, 2.513789, 0.0], [1.451337, 0.83793, 2.370023], [2.902673, 3.351718, 2.370023], [4.35401, 0.83793, 2.370023], [5.805347, 3.351718, 2.370023], [2.902673, 1.675859, 4.740046], [4.35401, 4.189648, 4.740046], [5.805347, 1.675859, 4.740046], [7.256683, 4.189648, 4.740046], [4.35401, 2.513789, 7.110069], [2.902673, 0.0, 7.110069], [1.451337, 2.513789, 7.110069], [-0.0, 0.0, 7.110069], [5.805347, 3.351718, 9.480091], [4.35401, 0.83793, 9.480091], [2.902673, 3.351718, 9.480091], [1.451337, 0.83793, 9.480091], [7.256683, 4.189648, 11.850114], [5.805347, 1.675859, 11.850114], [4.35401, 4.189648, 11.850114], [2.902673, 1.675859, 11.850114]]}, "relaxed_by_dft_angstrom": {"symbols": ["Ag", "Ag", "Ag", "Ag", "Ag", "Ag", "Ag", "Ag", "Ag", "Ag", "Ag", "Ag", "Ag", "Ag", "Ag", "Ag", "Ag", "Ag", "Ag", "Ag", "Ag", "Ag", "Ag", "Ag"], "cell": [[5.805347, 0.0, 0.0], [2.902673, 5.027578, 0.0], [0.0, 0.0, 14.220137]], "positions": [[-0.0, -0.0, 0.0], [1.451336, 2.513789, 0.0], [2.902674, -0.0, 0.0], [4.35401, 2.513789, 0.0], [1.451337, 0.837929, 2.370023], [2.902673, 3.351718, 2.370023], [4.35401, 0.837929, 2.370023], [5.805347, 3.351718, 2.370023], [2.902673, 1.675859, 4.740046], [4.35401, 4.189648, 4.740046], [5.805347, 1.675859, 4.740046], [7.256683, 4.189648, 4.740046], [4.35401, 2.513789, 7.110069], [2.902674, -0.0, 7.110069], [1.451336, 2.513789, 7.110069], [-0.0, -0.0, 7.110069], [5.805347, 3.351718, 9.480091], [4.35401, 0.837929, 9.480091], [2.902673, 3.351718, 9.480091], [1.451337, 0.837929, 9.480091], [7.256683, 4.189648, 11.850114], [5.805347, 1.675859, 11.850114], [4.35401, 4.189648, 11.850114], [2.902673, 1.675859, 11.850114]]}}, {"cell": "close-packed stack, pure, with a fault", "dft_version": "0.2.0", "k_mesh": [15, 15, 5], "energy_eV": -182494.53199913597, "stress_GPa": [[0.1084, -0.0008, 0.0215], [-0.0008, 0.1075, -0.0124], [0.0215, -0.0124, -0.2204]], "total_site_moment_bohr_magnetons": 0.0, "start_made_by": "the ideal lattice", "start_angstrom": {"symbols": ["Ag", "Ag", "Ag", "Ag", "Ag", "Ag", "Ag", "Ag", "Ag", "Ag", "Ag", "Ag", "Ag", "Ag", "Ag", "Ag", "Ag", "Ag", "Ag", "Ag", "Ag", "Ag", "Ag", "Ag"], "cell": [[5.805347, -0.0, 0.0], [2.902673, 5.027578, 0.0], [-1.451337, 0.83793, 14.220137]], "positions": [[0.0, 0.0, 0.0], [1.451337, 2.513789, 0.0], [2.902673, -0.0, 0.0], [4.35401, 2.513789, 0.0], [1.451337, 0.83793, 2.370023], [2.902673, 3.351718, 2.370023], [4.35401, 0.83793, 2.370023], [5.805347, 3.351718, 2.370023], [2.902673, 1.675859, 4.740046], [4.35401, 4.189648, 4.740046], [5.805347, 1.675859, 4.740046], [7.256683, 4.189648, 4.740046], [4.35401, 2.513789, 7.110069], [5.805347, 5.027578, 7.110069], [1.451337, 2.513789, 7.110069], [2.902673, 5.027578, 7.110069], [5.805347, 3.351718, 9.480091], [4.35401, 0.83793, 9.480091], [2.902673, 3.351718, 9.480091], [1.451337, 0.83793, 9.480091], [1.451337, 4.189648, 11.850114], [0.0, 1.675859, 11.850114], [4.35401, 4.189648, 11.850114], [2.902673, 1.675859, 11.850114]]}, "relaxed_by_dft_angstrom": {"symbols": ["Ag", "Ag", "Ag", "Ag", "Ag", "Ag", "Ag", "Ag", "Ag", "Ag", "Ag", "Ag", "Ag", "Ag", "Ag", "Ag", "Ag", "Ag", "Ag", "Ag", "Ag", "Ag", "Ag", "Ag"], "cell": [[5.805347, 0.0, 0.0], [2.902673, 5.027578, 0.0], [-1.451337, 0.83793, 14.220137]], "positions": [[-0.00011, 6.3e-05, 0.003446], [1.451227, 2.513852, 0.003446], [2.902564, 6.3e-05, 0.003446], [4.3539, 2.513852, 0.003446], [1.451288, 0.837958, 2.375123], [2.902624, 3.351747, 2.375123], [4.353961, 0.837958, 2.375123], [5.805298, 3.351747, 2.375123], [2.902654, 1.67587, 4.741737], [4.353991, 4.189659, 4.741737], [5.805328, 1.67587, 4.741737], [7.256664, 4.189659, 4.741737], [4.354029, 2.513778, 7.108378], [5.805366, 5.027567, 7.108378], [1.451356, 2.513778, 7.108378], [2.902692, 5.027567, 7.108378], [5.805396, 3.35169, 9.474992], [4.354059, 0.837901, 9.474992], [2.902722, 3.35169, 9.474992], [1.451386, 0.837901, 9.474992], [1.451446, 4.189585, 11.846668], [0.00011, 1.675796, 11.846668], [4.35412, 4.189585, 11.846668], [2.902783, 1.675796, 11.846668]]}}, {"cell": "close-packed stack, one Pd, with no fault", "k_mesh": [15, 15, 5], "energy_eV": -181876.68484298344, "stress_GPa": [[0.0528, 0.0, 0.0], [0.0, 0.0528, 0.0], [0.0, 0.0, 0.0435]], "total_site_moment_bohr_magnetons": 0.0, "start_made_by": "the ideal lattice", "start_angstrom": {"symbols": ["Pd", "Ag", "Ag", "Ag", "Ag", "Ag", "Ag", "Ag", "Ag", "Ag", "Ag", "Ag", "Ag", "Ag", "Ag", "Ag", "Ag", "Ag", "Ag", "Ag", "Ag", "Ag", "Ag", "Ag"], "cell": [[5.791205, -0.0, 0.0], [2.895602, 5.01533, 0.0], [0.0, -0.0, 14.185496]], "positions": [[0.0, 0.0, 0.0], [1.447801, 2.507665, 0.0], [2.895602, -0.0, 0.0], [4.343403, 2.507665, 0.0], [1.447801, 0.835888, 2.364249], [2.895602, 3.343553, 2.364249], [4.343403, 0.835888, 2.364249], [5.791205, 3.343553, 2.364249], [2.895602, 1.671777, 4.728499], [4.343403, 4.179442, 4.728499], [5.791205, 1.671777, 4.728499], [7.239006, 4.179442, 4.728499], [4.343403, 2.507665, 7.092748], [2.895602, -0.0, 7.092748], [1.447801, 2.507665, 7.092748], [-0.0, -0.0, 7.092748], [5.791205, 3.343553, 9.456997], [4.343403, 0.835888, 9.456997], [2.895602, 3.343553, 9.456997], [1.447801, 0.835888, 9.456997], [7.239006, 4.179442, 11.821247], [5.791205, 1.671777, 11.821247], [4.343403, 4.179442, 11.821247], [2.895602, 1.671777, 11.821247]]}, "relaxed_by_dft_angstrom": {"symbols": ["Pd", "Ag", "Ag", "Ag", "Ag", "Ag", "Ag", "Ag", "Ag", "Ag", "Ag", "Ag", "Ag", "Ag", "Ag", "Ag", "Ag", "Ag", "Ag", "Ag", "Ag", "Ag", "Ag", "Ag"], "cell": [[5.791205, 0.0, 0.0], [2.895602, 5.01533, 0.0], [0.0, 0.0, 14.185496]], "positions": [[-0.0, 0.0, -0.0], [1.447801, 2.507665, -0.0], [2.895602, 0.0, -0.0], [4.343403, 2.507665, -0.0], [1.43983, 0.831286, 2.337616], [2.895602, 3.352758, 2.337616], [4.351375, 0.831286, 2.337616], [5.791204, 3.343553, 2.363691], [2.895602, 1.671777, 4.705084], [4.342428, 4.180004, 4.720706], [5.791205, 1.670651, 4.720706], [7.23998, 4.180004, 4.720706], [4.343403, 2.507665, 7.092748], [2.895602, 0.0, 7.092748], [1.447801, 2.507665, 7.092748], [-0.0, 0.0, 7.092748], [5.791204, 3.343553, 9.480412], [4.344378, 0.835326, 9.46479], [2.895602, 3.344679, 9.46479], [1.446826, 0.835326, 9.46479], [7.246977, 4.184044, 11.84788], [5.791205, 1.662572, 11.84788], [4.335432, 4.184044, 11.84788], [2.895602, 1.671777, 11.821805]]}}, {"cell": "close-packed stack, one Pd in layer 1 from a fault", "k_mesh": [15, 15, 5], "energy_eV": -181876.6345947204, "stress_GPa": [[0.066, -0.0072, 0.0002], [-0.0072, 0.0577, -0.0001], [0.0002, -0.0001, -0.2223]], "total_site_moment_bohr_magnetons": 0.0, "start_made_by": "the ideal lattice", "start_angstrom": {"symbols": ["Pd", "Ag", "Ag", "Ag", "Ag", "Ag", "Ag", "Ag", "Ag", "Ag", "Ag", "Ag", "Ag", "Ag", "Ag", "Ag", "Ag", "Ag", "Ag", "Ag", "Ag", "Ag", "Ag", "Ag"], "cell": [[5.791205, -0.0, 0.0], [2.895602, 5.01533, 0.0], [-1.447801, 0.835888, 14.185496]], "positions": [[0.0, 0.0, 0.0], [1.447801, 2.507665, 0.0], [2.895602, -0.0, 0.0], [4.343403, 2.507665, 0.0], [1.447801, 0.835888, 2.364249], [2.895602, 3.343553, 2.364249], [4.343403, 0.835888, 2.364249], [5.791205, 3.343553, 2.364249], [2.895602, 1.671777, 4.728499], [4.343403, 4.179442, 4.728499], [5.791205, 1.671777, 4.728499], [7.239006, 4.179442, 4.728499], [4.343403, 2.507665, 7.092748], [5.791205, 5.01533, 7.092748], [1.447801, 2.507665, 7.092748], [2.895602, 5.01533, 7.092748], [5.791205, 3.343553, 9.456997], [4.343403, 0.835888, 9.456997], [2.895602, 3.343553, 9.456997], [1.447801, 0.835888, 9.456997], [1.447801, 4.179442, 11.821247], [-0.0, 1.671777, 11.821247], [4.343403, 4.179442, 11.821247], [2.895602, 1.671777, 11.821247]]}, "relaxed_by_dft_angstrom": {"symbols": ["Pd", "Ag", "Ag", "Ag", "Ag", "Ag", "Ag", "Ag", "Ag", "Ag", "Ag", "Ag", "Ag", "Ag", "Ag", "Ag", "Ag", "Ag", "Ag", "Ag", "Ag", "Ag", "Ag", "Ag"], "cell": [[5.791205, 0.0, 0.0], [2.895602, 5.01533, 0.0], [-1.447801, 0.835888, 14.185496]], "positions": [[0.000367, -0.000212, 0.005838], [1.444726, 2.509441, 0.003344], [2.895732, -0.003889, 0.002621], [4.346836, 2.509497, 0.002621], [1.440604, 0.831195, 2.344676], [2.896068, 3.352133, 2.344676], [4.351097, 0.831447, 2.342886], [5.791107, 3.34361, 2.368274], [2.896248, 1.671404, 4.706905], [4.343037, 4.179653, 4.725023], [5.79074, 1.670883, 4.722358], [7.239547, 4.180291, 4.722358], [4.342399, 2.506772, 7.091885], [5.791476, 5.016646, 7.091885], [1.448797, 2.50709, 7.088132], [2.895268, 5.015523, 7.092061], [5.793257, 3.342368, 9.46203], [4.343567, 0.835794, 9.46261], [2.893201, 3.34285, 9.463178], [1.447209, 0.838319, 9.463178], [1.44709, 4.18864, 11.843019], [-0.008321, 1.667793, 11.843019], [4.343536, 4.179365, 11.820579], [2.903274, 1.667347, 11.841805]]}}, {"cell": "close-packed stack, one Pd in layer 2 from a fault", "k_mesh": [15, 15, 5], "energy_eV": -181876.64830375675, "stress_GPa": [[0.0643, -0.0076, 0.0023], [-0.0076, 0.0555, -0.0014], [0.0023, -0.0014, -0.1734]], "total_site_moment_bohr_magnetons": 0.0, "start_made_by": "the ideal lattice", "start_angstrom": {"symbols": ["Ag", "Ag", "Ag", "Ag", "Pd", "Ag", "Ag", "Ag", "Ag", "Ag", "Ag", "Ag", "Ag", "Ag", "Ag", "Ag", "Ag", "Ag", "Ag", "Ag", "Ag", "Ag", "Ag", "Ag"], "cell": [[5.791205, -0.0, 0.0], [2.895602, 5.01533, 0.0], [-1.447801, 0.835888, 14.185496]], "positions": [[0.0, 0.0, 0.0], [1.447801, 2.507665, 0.0], [2.895602, -0.0, 0.0], [4.343403, 2.507665, 0.0], [1.447801, 0.835888, 2.364249], [2.895602, 3.343553, 2.364249], [4.343403, 0.835888, 2.364249], [5.791205, 3.343553, 2.364249], [2.895602, 1.671777, 4.728499], [4.343403, 4.179442, 4.728499], [5.791205, 1.671777, 4.728499], [7.239006, 4.179442, 4.728499], [4.343403, 2.507665, 7.092748], [5.791205, 5.01533, 7.092748], [1.447801, 2.507665, 7.092748], [2.895602, 5.01533, 7.092748], [5.791205, 3.343553, 9.456997], [4.343403, 0.835888, 9.456997], [2.895602, 3.343553, 9.456997], [1.447801, 0.835888, 9.456997], [1.447801, 4.179442, 11.821247], [-0.0, 1.671777, 11.821247], [4.343403, 4.179442, 11.821247], [2.895602, 1.671777, 11.821247]]}, "relaxed_by_dft_angstrom": {"symbols": ["Ag", "Ag", "Ag", "Ag", "Pd", "Ag", "Ag", "Ag", "Ag", "Ag", "Ag", "Ag", "Ag", "Ag", "Ag", "Ag", "Ag", "Ag", "Ag", "Ag", "Ag", "Ag", "Ag", "Ag"], "cell": [[5.791205, 0.0, 0.0], [2.895602, 5.01533, 0.0], [-1.447801, 0.835888, 14.185496]], "positions": [[0.00855, 0.004931, 0.028438], [1.447805, 2.497795, 0.028438], [2.887217, 0.004842, 0.029717], [4.343496, 2.507612, 0.005884], [1.447877, 0.835844, 2.370839], [2.895396, 3.343673, 2.368454], [4.343513, 0.83558, 2.368599], [5.791526, 3.343612, 2.368599], [2.887718, 1.66712, 4.704575], [4.343494, 4.188598, 4.704575], [5.799039, 1.667254, 4.703983], [7.238824, 4.179547, 4.728964], [4.34341, 2.507661, 7.067117], [5.790532, 5.015718, 7.084761], [1.447813, 2.506967, 7.08373], [2.896212, 5.015669, 7.08373], [5.789809, 3.342534, 9.451451], [4.343589, 0.837606, 9.451451], [2.896917, 3.342794, 9.453388], [1.447473, 0.836078, 9.452314], [1.445259, 4.180909, 11.827505], [0.000374, 1.671561, 11.828361], [4.345928, 4.181491, 11.830043], [2.89509, 1.668565, 11.830043]]}}, {"cell": "close-packed stack, one Pd in layer 3 from a fault", "k_mesh": [15, 15, 5], "energy_eV": -181876.6536968318, "stress_GPa": [[0.0562, -0.0076, 0.0022], [-0.0076, 0.0474, -0.0013], [0.0022, -0.0013, -0.1504]], "total_site_moment_bohr_magnetons": 0.0, "start_made_by": "the ideal lattice", "start_angstrom": {"symbols": ["Ag", "Ag", "Ag", "Ag", "Ag", "Ag", "Ag", "Ag", "Pd", "Ag", "Ag", "Ag", "Ag", "Ag", "Ag", "Ag", "Ag", "Ag", "Ag", "Ag", "Ag", "Ag", "Ag", "Ag"], "cell": [[5.791205, -0.0, 0.0], [2.895602, 5.01533, 0.0], [-1.447801, 0.835888, 14.185496]], "positions": [[0.0, 0.0, 0.0], [1.447801, 2.507665, 0.0], [2.895602, -0.0, 0.0], [4.343403, 2.507665, 0.0], [1.447801, 0.835888, 2.364249], [2.895602, 3.343553, 2.364249], [4.343403, 0.835888, 2.364249], [5.791205, 3.343553, 2.364249], [2.895602, 1.671777, 4.728499], [4.343403, 4.179442, 4.728499], [5.791205, 1.671777, 4.728499], [7.239006, 4.179442, 4.728499], [4.343403, 2.507665, 7.092748], [5.791205, 5.01533, 7.092748], [1.447801, 2.507665, 7.092748], [2.895602, 5.01533, 7.092748], [5.791205, 3.343553, 9.456997], [4.343403, 0.835888, 9.456997], [2.895602, 3.343553, 9.456997], [1.447801, 0.835888, 9.456997], [1.447801, 4.179442, 11.821247], [-0.0, 1.671777, 11.821247], [4.343403, 4.179442, 11.821247], [2.895602, 1.671777, 11.821247]]}, "relaxed_by_dft_angstrom": {"symbols": ["Ag", "Ag", "Ag", "Ag", "Ag", "Ag", "Ag", "Ag", "Pd", "Ag", "Ag", "Ag", "Ag", "Ag", "Ag", "Ag", "Ag", "Ag", "Ag", "Ag", "Ag", "Ag", "Ag", "Ag"], "cell": [[5.791205, 0.0, 0.0], [2.895602, 5.01533, 0.0], [-1.447801, 0.835888, 14.185496]], "positions": [[0.0001, -5.8e-05, 0.028304], [1.448095, 2.507495, 0.009681], [2.895665, 0.000114, 0.010265], [4.343336, 2.507553, 0.010265], [1.456146, 0.840694, 2.394746], [2.895613, 3.333924, 2.394746], [4.335254, 0.840593, 2.395147], [5.791407, 3.343436, 2.369896], [2.895638, 1.671756, 4.729799], [4.343378, 4.179456, 4.730203], [5.791167, 1.671731, 4.729933], [7.239027, 4.179497, 4.729933], [4.335215, 2.502741, 7.065547], [5.791375, 5.024883, 7.065547], [1.45586, 2.503012, 7.064574], [2.89524, 5.015539, 7.090443], [5.791539, 3.34336, 9.427549], [4.342657, 0.836319, 9.447078], [2.895091, 3.342592, 9.444544], [1.448378, 0.836812, 9.444544], [1.446467, 4.179308, 11.819217], [-0.000552, 1.672998, 11.819217], [4.344727, 4.178678, 11.813826], [2.896038, 1.671525, 11.819958]]}}], "run_times": ["r²SCAN equation of state in the DFT code (1 atoms): 14 s on 16 vCPUs (Intel Xeon).", "vibrations with the learned potential PET-OMat (108 atoms): 63 s on 16 vCPUs (Intel Xeon).", "search for sites, and vibrations, with the learned potential PET-OMat (108 atoms): 102 s on 16 vCPUs (AMD EPYC).", "r²SCAN relaxation, 4 runs (24 to 108 atoms): 33 to 123 s each on 16 vCPUs (AMD EPYC).", "r²SCAN relaxation, 4 runs (24 atoms): 87 to 718 s each on 60 vCPUs (AMD EPYC).", "search for states of lower symmetry with the learned potential PET-OMat (24 atoms): 20 s on 16 vCPUs (AMD EPYC)."]}